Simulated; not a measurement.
{"formula": "Sr4Pd3Cu", "space_group": "Pmm2", "property": "orbital make-up of the electronic states", "method": {"name": "r²SCAN, with Löwdin's projections of the states", "program": "our DFT code", "known_error": "In our tests on 61 crystals, our DFT code and VASP agreed within 0.05 eV on a centre and 1 point on a share nine times in ten, but another choice of orbitals often changes a share by 10 to 60% of itself, and typically moves a centre by 0.1 eV, or by 0.3 for an early metal's d and 0.7 for a metal's p."}, "notes": ["Our DFT code projects the states on free atoms' orbitals, made orthogonal by Löwdin's method, and our own script averages over energy, so counts and shares are approximate.", "A shell's centre is the mean energy of the middle 80% of its filled states, over all its element's atoms, and its marks are the means around their 10% and 90% points. Its count includes its share of the bonds, so a formally empty shell has one too.", "Energies are from the Fermi level, and states are counted down to −12 eV. A shell may have gaps between its marks, so its centre is a mean and needn't be a level. Weight in a distant band can pull a mark far out, and the centre too.", "Densities of states are of both spins, and are converged to about 5%, except beside narrow peaks and in dips. Those at the Fermi level are averaged over about 0.1 eV, so beside a steep edge they take in its tail.", "The empty d shell of Sr is projected on for the shares, and not for the counts.", "The d shell of Sr is wide enough to take in part of the neighbours' states, so its weight at the Fermi level can be too high."], "caution": "Some of these results are doubtful; see the notes after them.", "structure": {"cell": {"a": 4.299, "b": 4.466, "c": 11.442}, "sites": [["Sr", "1a", 0, 0, 0], ["Sr", "1b", 0, 0.5, 0.284], ["Sr", "1c", 0.5, 0, 0.5028], ["Sr", "1d", 0.5, 0.5, 0.7747], ["Pd", "1a", 0, 0, 0.7143], ["Pd", "1b", 0, 0.5, 0.5669], ["Pd", "1c", 0.5, 0, 0.1981], ["Cu", "1d", 0.5, 0.5, 0.0835]], "relaxed_in": "r²SCAN", "starting_structure": "a calculated one from the Alexandria database"}, "values": {"filled_shells": {"Pd 4d": {"electrons_per_atom": 9.7, "centre_eV": -2.68, "lower_mark_eV": -3.4, "upper_mark_eV": -1.7}, "Cu 3d": {"electrons_per_atom": 9.9, "centre_eV": -2.82, "lower_mark_eV": -3.5, "upper_mark_eV": -2.1}}, "states_at_the_fermi_level_per_eV_per_atom": 0.35, "mean_states_per_eV_per_atom_in_ranges_from_the_fermi_level": {"−1.5 to 0 eV": 0.43, "−0.3 to 0 eV": 0.3, "0 to 0.3 eV": 0.47, "0 to 1.5 eV": 0.61}, "shares_at_the_fermi_level_percent": {"Sr 4d": 48, "Pd 4d": 9, "Cu 3d": 1, "the rest": 42}, "states_at_the_fermi_level_per_eV_per_atom_of_its_element": {"Sr 4d": 0.34, "Pd 4d": 0.08, "Cu 3d": 0.037}}, "ground_state": {"method": "r²SCAN", "program": "our DFT code", "energy_above_hull_meV_per_atom": 6, "magnetic_order": "none"}, "notes_on_the_results": {"notes": ["Within 1.5 eV of the Fermi level the density of states, per eV and atom and averaged over about 0.1 eV, is highest (1.02) at +1.40 eV. Within 1.5 eV of the Fermi level it is lowest (0.14) at −0.45 eV.", "The rest of the states lies in shells that aren't named, such as most elements' outer s, or in no orbital, as between the atoms. At the Fermi level it is so large that the named shells are a poor description. Most metals' empty p shells aren't projected on, so their neighbours' counts and shares take in part of that weight."]}, "run_times": {"this_property": ["Our DFT code, r²SCAN single point with density of states, 2 runs (8 atoms, 192 k-points, 1,350-point k-mesh for the density of states): 43 to 50 s each on 16 vCPUs (AMD EPYC).", "Of these, the runs added for the analysis of the shells (methods run: r²SCAN) used 13 vCPU-minutes.", "Of these, the runs added for the analysis of the Fermi level (methods run: r²SCAN) used 11 vCPU-minutes.", "A calculation may also rest on runs that weren't added for it."]}}